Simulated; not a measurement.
{"formula": "SrPt3Ga4", "space_group": "P4/mmm", "property": "relaxed structure and formation energy", "method": {"name": "r²SCAN", "program": "our DFT code", "known_error": "On alloys and other crystals with few anions or none in our tests, it missed measured formation enthalpies by 0.05 eV per atom and volumes by 1.5% on average. Its competing phases and elements may have used any of our builds. Put on one zero, their energies agreed within 0.13 meV per atom in nine of ten, but about one magnetic run in fifty ended in another state."}, "notes": ["A learned potential took the relaxation's first steps, and DFT finished it. No distortion of lower symmetry was looked for, except any that an order of spins or orbitals brings, so the crystal may be unstable against one.", "The values with spin–orbit coupling rest on a further run, with no atom moved. All the others leave it out. In our tests on six compounds, our DFT code and VASP differed by 0.01 eV per atom on average in the coupling's effect on the formation energy.", "The hull is built from a list of measured and predicted phases of these elements, in the same method. Most of those were relaxed by a learned potential and then loosely by DFT, which in a few left the potential's cell as it was.", "In our tests the cohesive energies of 22 transition metals missed by 0.4 eV per atom on average, and a compound carries its elements' errors in proportion.", "The states at the Fermi level are averaged over about 0.1 eV.", "A label such as Pt1 counts that element's sites, in the structure's order.", "The formation energy is relative to fcc Sr (ferromagnetic in r²SCAN, unlike the real metal; the moments lower that metal by about 8 meV per Sr atom), fcc Pt and α-Ga.", "Our list of phases has no other structure of this formula, so none was compared."], "values": {"formation_energy_eV_per_atom": -0.791, "energy_above_hull_meV_per_atom": 37, "cohesive_energy_eV_per_atom": 4.57, "band_gap_eV": 0.0, "states_at_fermi_level_per_eV_per_atom": 0.41, "unenhanced_sommerfeld_coefficient_mJ_per_K2_per_mol_of_atoms": 0.97, "density_g_per_cm3": 10.35, "volume_Å3_per_atom": 19.09, "magnetic_order": "none", "formation_energy_with_spin_orbit_eV_per_atom": -0.77, "band_gap_with_spin_orbit_eV": 0.0, "states_at_fermi_level_with_spin_orbit_per_eV_per_atom": 0.43, "dimensions_of_bonding": 3, "is_polar": false, "nearest_neighbours_Å": {"Pt–Ga": 2.53, "Sr–Pt": 3.34}, "neighbours": {"Sr": "8 Pt at 3.34 Å and 8 Ga at 3.45 Å", "Pt1": "8 Ga at 2.58 Å [cube]", "Pt2": "4 Ga at 2.53 Å, 1 Pt at 2.75 Å and 4 Sr at 3.34 Å", "Ga": "4 Pt (2 at 2.53 and 2 at 2.58 Å), 5 Ga (1 at 2.86 and 4 at 3.04 Å) and 2 Sr at 3.45 Å"}, "lowest_mixture_of_other_formulas": [{"formula": "SrPt3Ga5", "space_group": "Pnma", "share_of_atoms": 0.75, "formation_energy_eV_per_atom": -0.788, "structure_is_by_analogy": true}, {"formula": "SrPt3Ga2", "space_group": "P6/mmm", "share_of_atoms": 0.25, "formation_energy_eV_per_atom": -0.947, "structure_is_by_analogy": true}], "energy_above_that_mixture_meV_per_atom": 37}, "structure": {"cell": {"a": 4.299, "c": 8.265}, "sites": [["Sr", "1a", 0, 0, 0], ["Pt", "1b", 0, 0, 0.5], ["Pt", "2h", 0.5, 0.5, 0.1665], ["Ga", "4i", 0, 0.5, 0.3271]], "relaxed_in": "r²SCAN", "before_relaxation": {"source": "a calculated one from the Alexandria database", "space_group": "P4/mmm", "cell": {"a": 4.337, "c": 8.352}, "sites": [["Sr", "1a", 0, 0, 0], ["Pt", "1b", 0, 0, 0.5], ["Pt", "2h", 0.5, 0.5, 0.1641], ["Ga", "4i", 0, 0.5, 0.3266]]}}, "notes_on_the_results": {"notes": ["No lower state came from starting with parallel spins."]}, "run_times": {"relaxation_and_ground_state": ["The learned potential PET-MAD, first guess at the structure, which DFT may not use (8 atoms): 12 s on 4 vCPUs (Intel Xeon).", "Our DFT code, r²SCAN single point, 5 runs (8 atoms): from 8 s (192 k-points, light settings) to 19 s (576 k-points) on 4 vCPUs (AMD EPYC), summing to 67 s.", "Our DFT code, r²SCAN relaxation (8 atoms, 216 k-points, 5 steps): 19 s on 4 vCPUs (AMD EPYC).", "Our DFT code, r²SCAN single point with band energies (8 atoms, 294 k-points, bands at 158 k-points): 19 s on 4 vCPUs (AMD EPYC).", "Our DFT code, r²SCAN single point with density of states (8 atoms, 128 k-points, 1,024-point k-mesh for the density of states): 16 s on 4 vCPUs (AMD EPYC).", "Our DFT code, r²SCAN+SOC single point with density of states (8 atoms, 128 k-points, 1,024-point k-mesh for the density of states): 19 s on 16 vCPUs (AMD EPYC).", "Together these used 14 vCPU-minutes."]}}